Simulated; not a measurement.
{"formula": "HfAg", "space_group": "P4/nmm", "property": "relaxed structure and ground state", "method": {"name": "BEEF-vdW", "program": "VASP 6.6.1", "in_general": "The crystal is relaxed with density functional theory in VASP, a plane-wave PAW code, using BEEF-vdW, a nonlocal van der Waals functional that was trained on molecules, solids and surfaces, with spin. DFT starts from a learned potential's guess (PET-MAD or PET-OMat) where that lies near the starting structure, and from the starting structure too where the guess goes far. A few collinear magnetic orders are tried wherever a moment survives, and the relaxation keeps the starting symmetry unless such an order lowers it. All this is at 0 K, for perfectly ordered crystals, without zero-point energy, spin–orbit coupling or a Hubbard U. VASP gives the energies, forces and stresses, and our own optimiser moves the atoms and the cell, with the stress corrected for the finite cutoff."}, "structure": {"origin_choice": 2, "cell": {"a": 3.447, "c": 6.726}, "sites": [["Hf", "2c", 0.25, 0.25, 0.138], ["Ag", "2c", 0.25, 0.25, 0.6171]], "relaxed_in": "BEEF-vdW", "starting_structure": "a calculated one from the Materials Project", "before_relaxation": {"space_group": "P4/nmm", "origin_choice": 2, "cell": {"a": 3.422, "c": 6.572}, "sites": [["Hf", "2c", 0.25, 0.25, 0.1415], ["Ag", "2c", 0.25, 0.25, 0.6159]]}}, "values": {"volume_Å3_per_atom": 19.98, "density_g_per_cm3": 11.9, "formation_energy_eV_per_atom": -0.076, "band_gap_eV": 0.0, "magnetic_order": "none"}, "notes_on_the_results": {"notes": ["Relaxed HfAg: space group P4/nmm, 4 atoms in the primitive cell, 19.98 Å³ per atom, 11.90 g/cm³", "Neighbours: Hf has 6 Ag (4 at 2.94, 1 at 3.22 and 1 at 3.50 Å) and 8 Hf (4 at 3.06 and 4 at 3.45 Å). Ag has 4 Ag at 2.90 Å and 6 Hf (4 at 2.94, 1 at 3.22 and 1 at 3.50 Å) [4 more Ag at 3.45 Å].", "Formation energy: −0.076 eV per atom, from hcp Hf (space group P6_3/mmc) and fcc Ag (space group Fm-3m).", "Magnetism: no moments. No lower state came from starting with parallel spins.", "Band gap (BEEF-vdW): none, so it is a metal. The density of states at the Fermi level, averaged over about 0.1 eV, is 0.55 per eV per atom."]}, "run_times": {"this_calculation": ["VASP, BEEF-vdW single point, 3 runs (4 atoms, light settings): from 31 s (64 k-points, spin-polarised) to 36 s (294 k-points, spin-polarised) on 16 vCPUs, summing to 98 s.", "The learned potential PET-OMat, finite-difference Hessian to precondition DFT's relaxation, 2 runs (4 atoms): 13 to 16 s each on 4 vCPUs (AMD EPYC).", "VASP, BEEF-vdW relaxation, 2 runs (4 atoms, 4 steps): 1.7 min (216 k-points) and 3.4 min (1,352 k-points) on 16 vCPUs.", "VASP, BEEF-vdW single point with band energies (4 atoms, 512 k-points, bands at 148 k-points): 58 s on 16 vCPUs (AMD EPYC).", "Together these used 2.1 vCPU-hours."]}}